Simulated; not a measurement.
{"formula": "CaCu2Al4", "space_group": "Pnma", "property": "plasma frequency and Fermi velocity", "method": {"name": "r²SCAN", "program": "The DFT code and BoltzTraP2 26.3.1", "known_error": "In our tests on 28 metals, its plasma frequencies missed the measured ones by 13% in the median and were mostly too high, most of all in the magnets Fe and FeSn, at 1.7 and 2.6 times the measured."}, "notes": ["BoltzTraP2 interpolated the bands from 1377 irreducible k-points. The sums over the Fermi surface are at 300 K, without spin–orbit coupling. The plasma frequency is Drude's, unscreened. All electrons are taken to have one mean free path λ, which isn't calculated. Correlations that make electrons heavier are left out."], "structure": {"cell": {"a": 16.91, "b": 4.057, "c": 7.081}, "sites": [["Ca", "4c", 0.1173, 0.25, 0.0159], ["Cu", "4c", 0.24, 0.25, 0.5327], ["Cu", "4c", 0.4602, 0.25, 0.835], ["Al", "4c", 0.0975, 0.25, 0.5045], ["Al", "4c", 0.3007, 0.25, 0.2183], ["Al", "4c", 0.3083, 0.25, 0.839], ["Al", "4c", 0.463, 0.25, 0.2219]], "relaxed_in": "r²SCAN", "starting_structure": "a calculated one from the Alexandria database"}, "values": {"plasma_frequency_eV": 4.3, "rms_fermi_velocity_1e5_m_per_s": 6.21, "resistivity_times_mean_free_path_1e-16_ohm_m2": 17.9, "lowest_plasma_frequency_eV": 2.98, "highest_plasma_frequency_eV": 5.87, "resistivity_times_mean_free_path_along_best_axis_1e-16_ohm_m2": 10.7, "resistivity_times_mean_free_path_along_worst_axis_1e-16_ohm_m2": 31.7}, "ground_state": {"method": "r²SCAN", "program": "dft", "energy_above_hull_meV_per_atom": 33, "magnetic_order": "none"}, "notes_on_the_results": {"notes": ["The plasma frequency is 5.87 eV along b, 3.50 along c and 2.98 along a, with a root mean square of 4.30. On their own k-mesh, these sums have 0.32 states per eV and atom at the Fermi level.", "The resistivity times λ is 10.7 × 10⁻¹⁶ Ω m² along b, 23.8 along c and 31.7 along a, with a harmonic mean of 17.9."]}, "run_times": {"this_property": ["r²SCAN single point with band energies, 11 runs (28 atoms, 100 k-points): from 23 s (bands at 42 k-points) to 2.9 min (bands at 459 k-points) on 16 vCPUs, summing to 11 min.", "BoltzTraP2, band interpolation and Boltzmann transport, 5 runs (28 atoms, 12 bands): from 3 s (42 irreducible k-points) to 13 s (1,377 irreducible k-points) on 4 vCPUs (AMD EPYC), summing to 32 s.", "Together these used 2.9 vCPU-hours."]}}